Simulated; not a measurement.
{"formula": "La2CoIr3Si4", "space_group": "P-4m2", "property": "electric field gradients and quadrupole couplings", "method": {"name": "r²SCAN", "program": "dft", "known_error": "These runs use the DFT code's usual PAW data, as the ground state did."}, "notes": ["The gradients are for atoms at rest. Vzz is the tensor's principal value of largest size. A coupling is the size of eQVzz/h, for the isotope's tabulated quadrupole moment Q (Stone, IAEA, INDC(NDS)-0833, 2021). A site's number counts its element's sites in the structure's order.", "Spin–orbit coupling is left out, which can move the gradients at and beside Ir. In our tests it moved some heavy elements' by next to nothing, and Bi's in Bi₂Se₃ by over half.", "The gradients are those of the magnetic state, whose order, uneven filling of the orbitals or slight distortion can give a site a gradient or an asymmetry that the structure's symmetry forbids. Where it makes a site's atoms differ, the largest is given. An NQR line leaves out the hyperfine field of that order, which would split it.", "The remaining notes are on the crystal's structure and ground state.", "r²SCAN puts the magnetic metals Cr, Fe and Co too low in energy beside many of their compounds, so one that has been made can seem unstable, most of all where that element is among its competing phases.", "r²SCAN can give a metal moments that are too large, or that the real one lacks, and can choose the wrong order."], "caution": "Some of these results are doubtful; see the notes after them.", "values": {"sites": {"La": {"Vzz_1e21_V_per_m2": 5.84, "asymmetry": 0.33, "isotope": "139La", "quadrupole_coupling_size_MHz": 29.1, "highest_NQR_line_MHz": 6.17}, "Co": {"Vzz_1e21_V_per_m2": -1.66, "asymmetry": 0.0, "isotope": "59Co", "quadrupole_coupling_size_MHz": 16.9, "highest_NQR_line_MHz": 3.62}, "Ir1": {"Vzz_1e21_V_per_m2": 17.2, "asymmetry": 0.0, "Vzz_axis": "along c", "isotope": "191Ir", "quadrupole_coupling_size_MHz": 339, "highest_NQR_line_MHz": 169}, "Ir2": {"Vzz_1e21_V_per_m2": -3.96, "asymmetry": 0.45, "Vzz_axis": "along c (towards a neighbouring Si)", "isotope": "191Ir", "quadrupole_coupling_size_MHz": 78.1, "highest_NQR_line_MHz": 40.4}, "Si1": {"Vzz_1e21_V_per_m2": -2.33, "asymmetry": 0.0}, "Si2": {"Vzz_1e21_V_per_m2": -2.43, "asymmetry": 0.0}, "Si3": {"Vzz_1e21_V_per_m2": 1.17, "asymmetry": 0.27}}}, "structure": {"cell": {"a": 4.214, "c": 9.779}, "sites": [["La", "2g", 0, 0.5, 0.2497], ["Co", "1a", 0, 0, 0], ["Ir", "1b", 0.5, 0.5, 0], ["Ir", "2g", 0, 0.5, 0.6268], ["Si", "1c", 0.5, 0.5, 0.5], ["Si", "1d", 0, 0, 0.5], ["Si", "2g", 0, 0.5, 0.8801]], "relaxed_in": "r²SCAN", "starting_structure": "a calculated one from the Alexandria database"}, "ground_state": {"method": "r²SCAN", "program": "dft", "energy_above_hull_meV_per_atom": 49, "magnetic_order": "antiferromagnetic"}, "notes_on_the_results": {"notes": ["By Löwdin's projections in the DFT code, Ir1's d orbitals hold 8.12 electrons, and dxy + dx²−y² − (dxz + dyz)/2 − dz² is −0.20, with z along the axis of Vzz; Ir2's d orbitals hold 8.11 electrons, and dxy + dx²−y² − (dxz + dyz)/2 − dz² is −0.04, with z along the axis of Vzz. These counts move charge from anions to cations, so they compare only between sites with like neighbours, and to about 0.03 electron. A positive imbalance makes Vzz more positive, but uneven p orbitals, which aren't counted, often outweigh it.", "The gradient at Ir1 and Ir2 is less sure than the known error says.", "At La, Co, Si1, Si2 and Si3, a coarser mesh of k-points may change the gradient by up to a quarter, or by 0.04 × 10²¹ V/m² where it is small.", "The remaining notes are on the crystal's structure and ground state.", "Another structure of this formula, one built by analogy with a form of Nd₂Fe₃CoSi₄, in space group P-4m2 too but with its atoms arranged differently, lies 49 meV per atom below the crystal."]}, "run_times": {"this_property": ["r²SCAN single point with electric field gradients (20 atoms, 576 k-points, spin-polarised): 2.3 min on 16 vCPUs (AMD EPYC).", "r²SCAN single point with electric field gradients on a coarser k-mesh as a check (20 atoms, 294 k-points, spin-polarised): 8.2 min on 4 vCPUs (Intel Xeon).", "r²SCAN single point (20 atoms, 288 k-points, spin-polarised): 1.9 min on 16 vCPUs (AMD EPYC).", "Together these used 99 vCPU-minutes."]}}